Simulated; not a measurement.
{"formula": "SrN2", "space_group": "C2/c", "property": "orbital make-up of the electronic states", "method": {"name": "r²SCAN, with Löwdin's projections of the states", "program": "our DFT code", "known_error": "In our tests on 61 crystals, our DFT code and VASP agreed within 0.05 eV on a centre and 1 point on a share nine times in ten, but another choice of orbitals often changes a share by 10 to 60% of itself, and typically moves a centre by 0.1 eV, or by 0.3 for an early metal's d and 0.7 for a metal's p."}, "notes": ["Our DFT code projects the states on free atoms' orbitals, made orthogonal by Löwdin's method, and our own script averages over energy, so counts and shares are approximate.", "A shell's centre is the mean energy of the middle 80% of its filled states, over all its element's atoms, and its marks are the means around their 10% and 90% points. Its count includes its share of the bonds, so a formally empty shell has one too.", "What a shell has below the lowest energy that is counted, as in the 2s bands of N, O and F, is left out, so its count can be short.", "Energies are from the Fermi level, and states are counted down to −12 eV. A shell may have gaps between its marks, so its centre is a mean and needn't be a level. Weight in a distant band can pull a mark far out, and the centre too.", "Densities of states are of both spins, and are converged to about 5%, except beside narrow peaks and in dips. Those at the Fermi level are averaged over about 0.1 eV, so beside a steep edge they take in its tail.", "The rest of the states lies in shells that aren't named, such as most elements' outer s, or in no orbital, as between the atoms. Most metals' empty p shells aren't projected on, so their neighbours' counts and shares take in part of that weight.", "The empty d shell of Sr is projected on for the shares, and not for the counts.", "The d shell of Sr is wide enough to take in part of the neighbours' states, so its weight at the Fermi level can be too high.", "The remaining notes are on the crystal's structure and ground state.", "r²SCAN makes azides too stable beside N₂. So an azide can seem stable though the real one would release energy by giving off N₂."], "caution": "The crystal's structure or ground state is in some doubt; see the notes after the results.", "values": {"filled_shells": {"N 2p": {"electrons_per_atom": 3.7, "centre_eV": -5.77, "lower_mark_eV": -8.7, "upper_mark_eV": -0.7}}, "states_at_the_fermi_level_per_eV_per_atom": 0.15, "mean_states_per_eV_per_atom_in_ranges_from_the_fermi_level": {"−1.5 to 0 eV": 0.41, "−0.3 to 0 eV": 0.3, "0 to 0.3 eV": 0.14, "0 to 1.5 eV": 0.39}, "shares_at_the_fermi_level_percent": {"N 2p": 79, "Sr 4d": 17, "the rest": 3}, "states_at_the_fermi_level_per_eV_per_atom_of_its_element": {"Sr 4d": 0.078, "N 2p": 0.18}}, "structure": {"cell": {"a": 6.672, "b": 4.159, "c": 6.892, "beta": 104.96}, "sites": [["Sr", "4e", 0, 0.1937, 0.25], ["N", "8f", 0.202, 0.3634, 0.9497]], "relaxed_in": "r²SCAN", "starting_structure": "a calculated one from the Open Quantum Materials Database"}, "ground_state": {"method": "r²SCAN", "program": "our DFT code", "energy_above_hull_meV_per_atom": 10, "magnetic_order": "antiferromagnetic"}, "notes_on_the_results": {"notes": ["Within 1.5 eV of the Fermi level the density of states, per eV and atom and averaged over about 0.1 eV, is highest (0.66) at +1.35 eV. Within 1.5 eV of the Fermi level it is lowest (0.13) at +0.10 eV.", "The remaining notes are on the crystal's structure and ground state.", "The crystal lies 10 meV per atom above another structure of this formula, a measured one (COD 1534678) in space group I4/mmm.", "Only some starts reach its moments, and DFT often gives such a metal moments that the real one lacks, so this one's may not be real."]}, "run_times": {"this_property": ["Our DFT code, r²SCAN single point with density of states, 2 runs (12 atoms, 324 k-points, 1,700-point k-mesh for the density of states, spin-polarised): 91 to 93 s each on 16 vCPUs (AMD EPYC).", "Of these, the runs added for the analysis of the shells (methods run: r²SCAN) used 25 vCPU-minutes.", "Of these, the runs added for the analysis of the Fermi level (methods run: r²SCAN) used 24 vCPU-minutes.", "A calculation may also rest on runs that weren't added for it."]}}